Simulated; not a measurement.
{"material": "amorphous C₅₈H₄₂ at 1.477 g/cm³", "nominal_atomic_percent": {"C": 58.0, "H": 42.0}, "how_its_cells_were_made": "Learned potentials (NEPs) cooled 6 melts of about 143 atoms (starting temperature 3700 to 4000 K) at 8.1 to 35 K/ps, at the stated density. Of several coolings of each, the amorphous one of lowest energy was annealed by the learned potential PET-MAD. The amorphous ones were 5 from NEP89. VASP, in r²SCAN+rVV10 without spin, then relaxed each glass's atoms at 0 K. Springs hindered gas molecules from forming while it was hot. The density is an input. So fast a quench leaves far more dangling bonds than a real film has, and the composition may really crystallise or unmix.", "remarks": ["Some of these results are doubtful; see the notes after them."], "cells": 5, "density": {"method": "It's an input.", "g_per_cm3": 1.48}, "pressure": {"method": "The static pressure at that density, in r²SCAN+rVV10 by our DFT code.", "known_error": "It was within 1.5 GPa of VASP's in 19 films. It depends on the quench, and isn't a prediction of a deposited film's stress.", "gpa": 1.1}, "thermal_conductivity": {"method": "Calculated by the harmonic theory of Allen and Feldman, in r²SCAN+rVV10 without spin, by our plane-wave PAW DFT code. That relaxed each cell's atoms again at its volume, to 0.003 eV/Å, and found its force constants by perturbation theory, at 500 eV and the k-point (¼, ¼, ¼). They were interpolated to 4×4×4 wavevectors, with the long-ranged forces of the Born charges. Those forces are left out in cells 1, 2, 3 and 4, where the filled and empty levels at that k-point, which may be a defect's, lie within 0.5 eV, and the levels there are smeared by 0.05 eV. A mode's diffusivity sums its couplings to the others by the heat flux, and we gave that sum's delta function a Gaussian's standard deviation of 2.4 to 2.5 meV, which is four spacings of the lower half of the modes. The modes have Bose–Einstein statistics, and the structure is frozen at every temperature. Anharmonicity, the long free paths of sound waves, any electrons' heat and a film's interfaces are left out.", "known_error": "It failed its check, and can read far too low. For 17 films of silicon nitride, silicon and carbon at room temperature, it gave a median 0.7 of the measured value, and 0.4 to 1.0 for eight in ten. It told them apart no better than one constant does. Hydrogenated silicon came out at a third of the measured value, and a bulk diamond-like carbon at under a tenth. Three carbon films read 0.8 to 1.5 at room temperature, and 0.4 to 0.9 at 100 K.", "numerical_tests": "In tests on ten networks' cells, more k-points moved the value at 300 K by 1% or less, and the Born charges' forces by up to 3%. Twice the atoms raised silicon's by 11%. VASP's force constants, with our own sum, agreed within about 1% in one cell.", "cautions": ["Some of these results are doubtful; see the notes after them."], "at_300_k_w_per_m_k": 0.668, "its_standard_error_over_the_cells": 0.02, "by_cell_at_300_k_w_per_m_k": {"1": 0.728, "2": 0.691, "3": 0.637, "4": 0.606, "5": 0.677}, "thermal_diffusivity_at_300_k_mm2_per_s": 0.415, "by_temperature_w_per_m_k": {"100 K": 0.281, "150 K": 0.403, "200 K": 0.507, "250 K": 0.595, "300 K": 0.668, "400 K": 0.779, "500 K": 0.856, "600 K": 0.91}, "notes_on_the_results": {"cautions": ["In cell 2, some interpolated modes away from Γ are imaginary, and are left out.", "In cell 4, halving or doubling the Gaussian changes the value at 300 K by 11%.", "In cell 2, halving or doubling the Gaussian changes the value at 100 K by 28%."]}}, "minimum_thermal_conductivity": {"method": "Cahill and Pohl's formula, for comparison, with the speeds of sound from Voigt's averages of VASP's r²SCAN+rVV10 elastic constants. For those a learned potential proposed how the ions follow a strain.", "known_error": "For 17 films, the value at 300 K was a median 0.75 of the measured one, and 0.55 to 1.5 for eight in ten. It told them apart no better than one constant does.", "longitudinal_and_transverse_speeds_km_per_s": [6.82, 3.89], "at_300_k_w_per_m_k": 1.5, "at_high_temperature_w_per_m_k": 2.0}, "thermodynamics": {"method": "Our harmonic sums over the same r²SCAN+rVV10 modes of our DFT code, at constant volume.", "known_error": "They weren't checked against measurements. They leave out anharmonicity, expansion, the glass transition and the configurational entropy.", "heat_capacity_j_per_g_k": {"100 K": 0.327, "150 K": 0.517, "200 K": 0.706, "250 K": 0.897, "300 K": 1.09, "400 K": 1.45, "500 K": 1.75, "600 K": 1.99}, "vibrational_entropy_at_300_k_j_per_k_and_mole_of_atoms": 6.82, "zero_point_energy_mev_per_atom": 221.0}, "vibrations": {"method": "Our sums over the same harmonic r²SCAN+rVV10 modes and Allen–Feldman diffusivities of our DFT code, with the cells pooled. A participation ratio is 1 where all atoms share a mode's energy equally.", "known_error": "They weren't checked against measurements. In four cells of various glasses, VASP's wavenumbers agreed within about 5 cm⁻¹ (root mean square). So small a cell describes the lowest band poorly, and overstates a localised mode's participation ratio.", "columns": ["per cent of the modes", "their mean diffusivity in mm²/s", "per cent of the conductivity at 300 K", "their mean participation ratio at Γ", "per cent of the infrared intensity at Γ, by the Born charges of cell 5"], "by_wavenumber_per_cm": {"0 to 200": [8.3, 0.626, 37.8, 0.25, 0.7], "200 to 400": [10.2, 0.451, 29.0, 0.31, 3.8], "400 to 600": [8.8, 0.4, 16.7, 0.33, 5.2], "600 to 800": [9.6, 0.333, 10.2, 0.28, 6.1], "800 to 1000": [11.3, 0.176, 3.9, 0.2, 20.1], "1000 to 1200": [10.0, 0.136, 1.5, 0.19, 9.8], "1200 to 1400": [14.1, 0.087, 0.7, 0.16, 17.9], "1400 to 1600": [11.2, 0.057, 0.2, 0.11, 18.4], "1600 to 1800": [2.4, 0.037, 0.0, 0.06, 3.4], "2600 to 2800": [0.1, 0.0, 0.0, 0.01, 1.6], "2800 to 3000": [1.6, 0.001, 0.0, 0.01, 1.2], "3000 to 3200": [10.7, 0.003, 0.0, 0.02, 9.7], "3200 to 3400": [1.6, 0.001, 0.0, 0.01, 1.7]}}, "notes_on_the_results": {"remarks": ["1 of the 6 melts ended with crystallites or stacked layers, and is left out.", "The cells together hold free molecules, which a real film might lose: 1 C2H4, 4 CH4."]}, "run_times": ["r²SCAN+rVV10 relaxation, perturbation theory and Allen–Feldman sums in our DFT code, 4 runs (142 to 143 atoms): 640 to 1,534 s each on 16 vCPUs (AMD EPYC, Intel Xeon).", "r²SCAN+rVV10 relaxation, perturbation theory with a field and Allen–Feldman sums in our DFT code (143 atoms): 565 s on 16 vCPUs (AMD EPYC)."]}